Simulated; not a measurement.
{"formula": "Cu3ZnFe4O12", "space_group": "Im-3", "property": "optical response and colour of a metal", "method": {"name": "r²SCAN+U (U = 3 eV on Cu and 2.5 eV on Fe)", "program": "dft", "known_error": "In our tests on 21 metals, its reflectance near 633 nm missed the measured one by 4 percentage points in the median, but by 19 to 28 in copper, TiN and AuAl₂, and in an earlier test by 38 in VN."}, "notes": ["The spectrum is that of independent particles, without local fields or spin–orbit coupling. The free electrons' damping isn't calculated, but taken as 0.1 eV. The transitions between bands are smeared by 0.1 eV, and their lifetimes, which would smooth peaks and dips, are left out.", "A reflectance is a flat surface's at normal incidence, and the colour is that of its mirror reflection in daylight. They and ε are means over polarisations. The film is free-standing and has that mean ε, and the sunlight is AM1.5G. The sphere is far smaller than the wavelength, and a value for a range is a mean over photon energy. The dip is the lowest clear local minimum from 390 to 750 nm, and its place is only rough.", "These are the figures of the magnetic order that is given, and can change much with that order. The plasma energy and colour can be far off if the moments are false. Its magnetic order, with its orbitals, has less symmetry than the structure, and so adds to any difference between polarisations. Domains, or warmth, would average that part out.", "The remaining notes are on the crystal's structure and ground state.", "r²SCAN+U can choose the wrong magnetic order, or give one to a crystal that really has none."], "caution": "The crystal's structure or ground state is in some doubt; see the notes after the results.", "structure": {"cell": {"a": 7.308}, "sites": [["Cu", "6b", 0, 0.5, 0.5], ["Zn", "2a", 0, 0, 0], ["Fe", "8c", 0.25, 0.25, 0.25], ["O", "24g", 0, 0.1684, 0.3107]], "relaxed_in": "r²SCAN+U (U = 3 eV on Cu and 2.5 eV on Fe)", "starting_structure": "a calculated one from the Alexandria database"}, "values": {"unscreened_plasma_energy_of_free_electrons_eV": null, "lowest_plasmon_eV": null, "interband_onset_eV": null, "reflectance_percent": {"450 nm": 30, "550 nm": 26, "633 nm": 28, "650 nm": 29}, "permittivity_at_633_nm": {"ε1": 4.7, "ε2": 6.5}, "dip_in_reflectance": {"wavelength_nm": 560, "reflectance_percent": 26}, "interband_ε2": {"0.5 eV": 14, "0.75 eV": 8.4, "1 eV": 12, "1.25 eV": 12, "1.5 eV": 7.5, "2 eV": 6.3, "3 eV": 7.4, "5 eV": 4.4}, "colour_CIELAB": {"L*": 58, "a*": 3, "b*": -5, "C*": 6}, "sunlight_absorbed_by_an_opaque_piece_percent": 68, "daylight_through_a_10_nm_film_percent": 56, "width_of_hyperbolic_range_eV": null, "absorption_of_a_small_sphere_in_water_um2_per_um3": {"400 to 700 nm": 14, "700 to 1350 nm": 7.9}, "mean_interband_ε2_from_800_to_2500_nm": 11}, "ground_state": {"method": "r²SCAN+U", "program": "dft", "energy_above_hull_meV_per_atom": 156, "magnetic_order": "ferrimagnetic"}, "notes_on_the_results": {"notes": ["In this method it is a semimetal, whose few free carriers depend on how the Fermi level is smeared. Their plasma energy comes out about 1.0 eV (1.1 at 42° from c, 1.1 at 36° from a and 0.9 at 55° from b), which is too rough to count as a value, and the plasmon gets none either.", "Up to 8 eV, the mean ε₂ of the transitions between bands has local peaks of 14 at 1.1 eV and 8.6 at 4.1 eV. It is already over 1 at 0.3 eV, the lowest energy that is looked at, so no onset is given.", "At 633 nm, depending on the polarisation, the reflectance runs from 26 to 32%, a contrast of 6 points.", "The absorption of a small sphere of it in water has no strong, clear peak between 0.5 and 5 eV, but rises to 71 μm² per μm³ by 5 eV. The sphere's plasmon needs ε₁ near −3.5 and a small ε₂.", "From 5.62 eV to 5.83 eV, ε₁ is negative for one polarisation and positive for another, and that is the widest of several such stretches. But to count as hyperbolic it has to be larger in size than ε₂ in both, and no such range is 0.05 eV wide. Within that stretch it comes nearest at 5.68 eV, where ε is −0.18 + 4.1i at 55° from a and 0.16 + 3.6i at 35° from b.", "The order of its spins splits polarisations that the structure makes alike, so its contrast between polarisations and any hyperbolic range may owe something to that order, and aren't given as values.", "The remaining notes are on the crystal's structure and ground state.", "In its magnetic order, a distortion strains the crystal by up to 0.6% and shifts atoms by up to 0.05 Å, which is averaged out in the structure that is given.", "The crystal comes out as a metal with its U, which suits insulators: a U favours moments, and an order of charges or orbitals that would open a gap can be missed."]}, "run_times": {"this_property": ["r²SCAN+U single point with independent-particle optics (20 atoms, 8×8×8 k-mesh, 195 bands, k·p interpolation between the k-points, spin-polarised): 3.7 min on 16 vCPUs (Intel Xeon)."]}}